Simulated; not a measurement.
{"formula": "Mo2CoRh5", "space_group": "Amm2", "property": "plasma frequency and Fermi velocity", "method": {"name": "r²SCAN", "program": "The DFT code and BoltzTraP2 26.3.1", "known_error": "In our tests on 28 metals, its plasma frequencies missed the measured ones by 13% in the median and were mostly too high, most of all in the magnets Fe and FeSn, at 1.7 and 2.6 times the measured."}, "notes": ["BoltzTraP2 interpolated the bands from 7700 irreducible k-points. The sums over the Fermi surface are at 300 K, without spin–orbit coupling. The plasma frequency is Drude's, unscreened. All electrons are taken to have one mean free path λ, which isn't calculated. Correlations that make electrons heavier are left out.", "These are the figures of the magnetic order that is given, and can change much with that order.", "The remaining notes are on the crystal's structure and ground state.", "r²SCAN puts the magnetic metals Cr, Fe and Co too low in energy beside many of their compounds, so one that has been made can seem unstable, most of all where that element is among its competing phases.", "r²SCAN can give a metal moments that are too large, or that the real one lacks, and can choose the wrong order."], "values": {"plasma_frequency_eV": 2.72, "rms_fermi_velocity_1e5_m_per_s": 2.27, "resistivity_times_mean_free_path_1e-16_ohm_m2": 18.7, "lowest_plasma_frequency_eV": 2.32, "highest_plasma_frequency_eV": 3.13, "resistivity_times_mean_free_path_along_best_axis_1e-16_ohm_m2": 14.5, "resistivity_times_mean_free_path_along_worst_axis_1e-16_ohm_m2": 22.0}, "structure": {"cell": {"a": 4.325, "b": 5.424, "c": 9.357}, "sites": [["Mo", "2a", 0, 0, 0], ["Mo", "2b", 0.5, 0, 0.3384], ["Co", "2a", 0, 0, 0.502], ["Rh", "2b", 0.5, 0, 0.8322], ["Rh", "4d", 0, 0.2504, 0.2534], ["Rh", "4e", 0.5, 0.2473, 0.5802]], "relaxed_in": "r²SCAN", "starting_structure": "a calculated one from the Open Quantum Materials Database"}, "ground_state": {"method": "r²SCAN", "program": "dft", "energy_above_hull_meV_per_atom": 24, "magnetic_order": "antiferromagnetic"}, "notes_on_the_results": {"notes": ["The plasma frequency is 3.13 eV along b, 2.66 along c and 2.32 along a, with a root mean square of 2.72. On their own k-mesh, these sums have 0.75 states per eV and atom at the Fermi level.", "The resistivity times λ is 14.5 × 10⁻¹⁶ Ω m² along b, 21.9 along a and 22.0 along c, with a harmonic mean of 18.7."]}, "run_times": {"this_property": ["r²SCAN single point with band energies, 45 runs (16 atoms, 432 k-points, spin-polarised): from 37 s (bands at 72 k-points) to 2.6 min (bands at 320 k-points) on 16 vCPUs (AMD EPYC), summing to 82 min.", "BoltzTraP2, band interpolation and Boltzmann transport, 5 runs (16 atoms): from 4 s (26 bands, 72 irreducible k-points) to 61 s (28 bands, 2,820 irreducible k-points) on 4 vCPUs (Intel Xeon), summing to 88 s.", "BoltzTraP2, band interpolation and Boltzmann transport (16 atoms, 28 bands, 7,700 irreducible k-points): 4.3 min on 32 vCPUs (AMD EPYC).", "Together these used 24 vCPU-hours."]}}